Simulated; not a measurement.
{"formula": "RbSrHgCl5", "space_group": "C2/c", "property": "Bader charges", "method": {"name": "r²SCAN+rVV10, with Bader's analysis of the density", "program": "our DFT code", "known_error": "In our tests on over 100 crystals, our DFT code's and VASP's mean charges of an element differed by 0.01 e in the median, and by about 0.3 e at most, in perchlorates, where our DFT code's match a calculation with all the electrons."}, "notes": ["Sites are numbered by element in the order of the structure's list, and are given only where an element's atoms differ by 0.05 e or more.", "A Bader charge is not an oxidation state: in a salt it's usually smaller, and in an alloy it also counts how the atoms share the space.", "Our own script averages the atoms' charges, and gives any maximum of the density on a bond between two like atoms of a non-metal or metalloid to those atoms.", "The values leave out spin–orbit coupling.", "The remaining notes are on the crystal's structure and ground state.", "The gap of a halide in r²SCAN+rVV10 is typically 25 to 35% too narrow, by our tests."], "values": {"mean_charges_e": {"Rb": 0.88, "Sr": 1.63, "Hg": 0.9, "Cl": -0.68}, "charges_of_unlike_sites_e": {"Cl1": -0.81, "Cl2": -0.64, "Cl3": -0.66}, "mean_basin_volumes_Å3": {"Rb": 29.3, "Sr": 18.9, "Hg": 25.4, "Cl": 36.6}}, "structure": {"cell": {"a": 9.036, "b": 12.49, "c": 10.007, "beta": 111.28}, "sites": [["Rb", "4e", 0, 0.3502, 0.25], ["Sr", "4a", 0, 0, 0], ["Hg", "4e", 0, 0.6797, 0.25], ["Cl", "4e", 0, 0.0959, 0.25], ["Cl", "8f", 0.1248, 0.2103, 0.6105], ["Cl", "8f", 0.1729, 0.4374, 0.9537]], "relaxed_in": "r²SCAN+rVV10", "starting_structure": "a calculated one from the Alexandria database"}, "ground_state": {"method": "r²SCAN+rVV10", "program": "our DFT code", "energy_above_hull_meV_per_atom": 85, "magnetic_order": "none"}, "notes_on_the_results": {"notes": ["The basins leave out 3% of the cell, where the density is under 0.001 electrons per bohr³."]}, "run_times": {"this_property": ["Our DFT code, r²SCAN+rVV10 single point with Bader charges (16 atoms, 84 k-points): 8 s on 16 vCPUs (AMD EPYC)."]}}